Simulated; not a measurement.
{"formula": "BaTe2", "space_group": "I4/mcm", "property": "point defect", "of": {"defect": "Ba vacancy"}, "method": {"name": "r²SCAN+rVV10 supercell at one k-point, searched from several starting structures in PBEsol, corrected for its size, and set against HSE06's band edges", "program": "VASP 6.6.1, with our DFT code for the band edges and the permittivity, and pydefect 0.10.1 for the correction", "known_error": "This sort of defect wasn't checked systematically, but donors' levels deeper than 0.1 eV were 0.4 eV from measured ones on average, and anion vacancies' 0.6 eV; formation energies were 0.5 eV off for Schottky and Frenkel pairs, nearly all in halides, and a like calculation of neutral oxygen vacancies was 0.8 eV off."}, "notes": ["Charges from +2 to −2 were calculated, in a supercell of 48 atoms whose images lie 13.5 Å apart. There, at one mean-value k-point, away from Γ, VASP relaxed 16 defect structures with PBEsol, and then, with r²SCAN+rVV10, the best at each charge that the defect held. A relaxation stops, often at its first step in the second functional, once it is predicted to gain under 4 meV more in the first or 8 meV in the second, and that gain is counted. One that runs out of steps may have up to 50 meV left. The size correction (after Kumagai and Oba) uses a static permittivity of 9.6 to 11.8 by axis.", "Two or more of the vacancy's holes can bond the anions around it in many ways, and the search began from few of those. In our tests on cations' vacancies a wider one lowered some states by over 1 eV, and changed the stable charges of 25 of 38, mostly by adding a positive one low in the gap. So at the charges that hold that many holes the energy may be too high, and a stable charge or a level may be missing or wrong.", "The remaining notes are on the crystal's structure and ground state.", "Without spin–orbit coupling, a narrow gap in r²SCAN+rVV10 of a compound of Sb, Te, Hg or Tl can be too wide as well as too narrow."], "caution": "Some of these results are doubtful; see the notes after them.", "structure": {"cell": {"a": 7.204, "c": 8.925}, "sites": [["Ba", "4a", 0, 0, 0.25], ["Te", "8h", 0.1368, 0.6368, 0]], "relaxed_in": "r²SCAN+rVV10", "starting_structure": "a calculated one from the Materials Project"}, "values": {"host_band_gap_eV": 1.12, "stable_charges": [0, -1, -2], "further_charges_may_be_stable": true, "transition_levels": [{"charges": "0/-1", "above_valence_band_eV": 0.04, "below_conduction_band_eV": 1.08, "kind": "shallow acceptor"}, {"charges": "-1/-2", "above_valence_band_eV": 0.18, "below_conduction_band_eV": 0.94, "kind": "shallow acceptor"}], "formation_energy_with_fermi_level_at_valence_band_top_eV": {"0": 1.36, "-1": 1.41, "-2": 1.59}, "formation_energy_with_fermi_level_in_mid_gap_eV": 0.47, "growth_for_these_energies": {"favours_the_defect": "most", "chemical_potentials_from_elements_at_0_K_eV": {"Ba": -4.22}, "in_equilibrium_with": ["solid BaTe₃ from the Materials Project"]}, "opposite_growth": {"chemical_potentials_from_elements_at_0_K_eV": {"Ba": -4.16}, "in_equilibrium_with": ["solid BaTe from the Materials Project"], "adds_to_formation_energy_eV": 0.06}}, "ground_state": {"method": "r²SCAN+rVV10", "program": "our DFT code", "energy_above_hull_meV_per_atom": 0, "magnetic_order": "none"}, "notes_on_the_results": {"notes": ["Aligned by the mean electrostatic potential, HSE06's valence-band top lies 0.22 eV below r²SCAN+rVV10's, and its conduction-band bottom 0.23 eV above r²SCAN+rVV10's, whose gap is 0.67 eV with the supercell's settings. These values leave out spin–orbit coupling, which narrows the ground state's gap by 0.05 eV. Unless it is said below, a deep level stays put while those edges move, so its depth changes by that edge's shift.", "The level (0/−1) is shallow: no deeper state of its hole was found by a search that began in PBEsol, and a hydrogen-like model with a calculated band mass of 0.39 free-electron masses binds it by roughly 0.044 eV. The level (−1/−2) is shallow: no deeper state of its hole was found by a search that began in PBEsol, and a hydrogen-like model with a calculated band mass of 0.39 free-electron masses binds it by roughly 0.18 eV.", "At a charge of −2, its 8 nearest Te (at first 3.58 Å away) move by up to 0.2 Å outwards and 0.3 Å inwards.", "These numbers aren't settled, and are only for information. With the Fermi level at the valence-band top, the formation energy came out at 2.22 eV at a charge of +2.", "With the Fermi level at the valence-band top, the formation energy is 2.09 eV at a charge of +1. By these runs that charge is never stable, and in a larger cell the defect may not keep it.", "With the Fermi level less than 0.33 eV below the conduction-band bottom its energy is below zero, so it would form until it had pushed the Fermi level back.", "The remaining notes are on the crystal's structure and ground state.", "Learned potentials relaxed some other structures of this formula and put them higher, and DFT didn't calculate them, so one may still be lower."]}, "run_times": {"this_property": ["Our DFT code, r²SCAN single point, 2 runs (6 atoms): 7 s (75 k-points) and 7 s (192 k-points) on 4 vCPUs (AMD EPYC).", "Our DFT code, r²SCAN single point with band energies, 3 runs (6 atoms, 5×5×5 k-mesh): from 7 s (bands at 11 k-points) to 12 s (bands at 59 k-points) on 4 vCPUs (AMD EPYC), summing to 27 s.", "Our DFT code, HSE06 single point with band energies (6 atoms, 75 k-points, bands at 5 k-points): 80 s on 16 vCPUs (AMD EPYC).", "Our DFT code, r²SCAN DFPT Γ-point phonons, permittivity and Born charges with their ground state (6 atoms, 75 k-points, 7×7×7 k-mesh for the density and further k-points of its own for the field's response): 44 s on 16 vCPUs (AMD EPYC).", "pydefect, finite-size charge corrections, 16 runs: 1 to 3 s each on 4 vCPUs, summing to 31 s.", "Its runs, timed or not, include those on the perfect crystal, and any on an element, but not those behind its hull of competing phases."]}}